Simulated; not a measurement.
{"formula": "Pb2ZrTiO6", "space_group": "Cc", "property": "band gap under pressure", "method": {"name": "r²SCAN, from cells of slightly less and more volume with the shape and atoms relaxed, at 0 K", "program": "dft", "known_error": "In our tests of r²SCAN on nine mostly stiff crystals without moments, the gap's dE/d ln V was on average 1.0 eV from the measured one and its dE/dP 7 meV per GPa, though a soft crystal's error per GPa can be many times that."}, "notes": ["The slopes leave out spin–orbit coupling, which can change them.", "The remaining notes are on the crystal's structure and ground state.", "In a wide-gap oxide of Ti, V, Nb, Ta, Mo or W, the gap in r²SCAN is typically 0 to 15% below the measured edge of absorption, by our tests.", "With spin–orbit coupling a gap in r²SCAN is usually too narrow, so it needn't be nearer the real one than the gap without."], "caution": "Some of these results are doubtful; see the notes after them.", "values": {"gap_slope_with_pressure_meV_per_GPa": null, "gap_slope_with_log_volume_eV": null, "least_direct_gap_slope_with_log_volume_eV": null, "hydrostatic_bulk_modulus_GPa": null}, "structure": {"cell": {"a": 11.705, "b": 11.533, "c": 8.105, "beta": 90.77}, "sites": [["Pb", "4a", -0.0133, 0.0025, -0.0033], ["Pb", "4a", 0, 0.4952, 1], ["Pb", "4a", 0.2409, 0.2572, 0.0017], ["Pb", "4a", 0.2436, 0.2557, 0.4918], ["Zr", "4a", 0.0159, 0.2474, 0.7294], ["Zr", "4a", 0.2653, 0.0022, 0.2283], ["Ti", "4a", 0.0086, 0.246, 0.2319], ["Ti", "4a", 0.2611, 0.4982, 0.2378], ["O", "4a", 0.0338, 0.2599, 0.9815], ["O", "4a", 0.0393, 0.2432, 0.4643], ["O", "4a", 0.1518, 0.1338, 0.2075], ["O", "4a", 0.1592, 0.3785, 0.7105], ["O", "4a", 0.1631, 0.3767, 0.2227], ["O", "4a", 0.1607, 0.1377, 0.7253], ["O", "4a", 0.2842, 0.4972, 0.9678], ["O", "4a", 0.2923, 0.0151, 0.4749], ["O", "4a", 0.4057, 0.3729, 0.7128], ["O", "4a", 0.4068, 0.1192, 0.2029], ["O", "4a", 0.4039, 0.3874, 0.2187], ["O", "4a", 0.4163, 0.1241, 0.729]], "relaxed_in": "r²SCAN", "starting_structure": "a calculated one from the Open Quantum Materials Database"}, "ground_state": {"method": "r²SCAN", "program": "dft", "energy_above_hull_meV_per_atom": 31, "band_gap_eV": 3.08, "band_gap_with_spin_orbit_eV": 2.96, "magnetic_order": "none"}, "notes_on_the_results": {"notes": ["Under pressure the structure rearranges, with atoms moving by up to 0.17 Å, so the numbers that follow may be far off, and don't count as results. With 2% less and more volume (steps of 0.02 in ln V), and the shape and atoms relaxed, the pressure changes by +1.72 and −2.01 GPa, which is a bulk modulus of 93.4 GPa. Each 1% of volume changes a by 0.32%, b by 0.20% and c by 0.49%, and the angles too. The r²SCAN gap changes by −176 meV when squeezed and by +113 meV when stretched. Those make no single slope. The squeezed side alone gives a dE/d ln V of 8.82 eV and the stretched side 5.63, and neither counts as a result. The least direct gap changes by −176 meV when squeezed and by +113 meV when stretched. Those make no single slope. The squeezed side alone gives a dE/d ln V of 8.82 eV and the stretched side 5.63, and neither counts as a result.", "Its elastic constants didn't settle whether the structure is mechanically stable, and these results are for it with its symmetry kept.", "The remaining notes are on the crystal's structure and ground state.", "Another structure of this formula, one from the Materials Project in space group P4mm, lies 10 meV per atom below the crystal.", "The ground state's band edges weren't searched for again with spin–orbit coupling, so its gap with that may be too wide."]}, "run_times": {"this_property": ["r²SCAN relaxation in a fixed cell, 9 runs (40 atoms, 80 k-points): from 61 s (4 steps) to 3.5 min (7 steps) on 16 vCPUs (AMD EPYC), summing to 21 min.", "r²SCAN single point with band energies, 3 runs (40 atoms, 16 k-points, bands at 14 k-points): 14 to 19 s each on 16 vCPUs (AMD EPYC), summing to 50 s.", "Together these used 5.9 vCPU-hours."]}}